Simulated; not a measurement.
{"formula": "TaNiSi", "space_group": "P2_1/m", "property": "electric field gradients and quadrupole couplings", "method": {"name": "r²SCAN", "program": "our DFT code", "known_error": "In our tests on 74 crystals, 83 quadrupole couplings of various elements lay typically 10% from the measured ones, and within 25% four times in five, though small ones can be far off."}, "notes": ["The gradients are for atoms at rest. Vzz is the tensor's principal value of largest size. A coupling is the size of eQVzz/h, for the isotope's tabulated quadrupole moment Q (Stone, IAEA, INDC(NDS)-0833, 2021). A site's number counts its element's sites in the structure's order.", "Spin–orbit coupling is left out, which can move the gradients at and beside Ta. In our tests it moved some heavy elements' by next to nothing, and Bi's in Bi₂Se₃ by over half."], "caution": "Some of these results are doubtful; see the notes after them.", "values": {"sites": {"Ta1": {"Vzz_1e21_V_per_m2": 8.06, "asymmetry": 0.63, "isotope": "181Ta", "quadrupole_coupling_size_MHz": 618, "highest_NQR_line_MHz": 127}, "Ta2": {"Vzz_1e21_V_per_m2": -9.72, "asymmetry": 0.93, "isotope": "181Ta", "quadrupole_coupling_size_MHz": 745, "highest_NQR_line_MHz": 145}, "Ta3": {"Vzz_1e21_V_per_m2": -8.6, "asymmetry": 0.01, "isotope": "181Ta", "quadrupole_coupling_size_MHz": 659, "highest_NQR_line_MHz": 141}, "Ni1": {"Vzz_1e21_V_per_m2": 1.79, "asymmetry": 0.66, "Vzz_axis": "towards a neighbouring Si", "isotope": "61Ni", "quadrupole_coupling_size_MHz": 7.02, "highest_NQR_line_MHz": 3.75}, "Ni2": {"Vzz_1e21_V_per_m2": 2.74, "asymmetry": 0.1, "Vzz_axis": "towards a neighbouring Si", "isotope": "61Ni", "quadrupole_coupling_size_MHz": 10.7, "highest_NQR_line_MHz": 5.37}, "Ni3": {"Vzz_1e21_V_per_m2": 0.9, "asymmetry": 0.01, "Vzz_axis": "at 21° to its shortest bond (to Si)", "isotope": "61Ni", "quadrupole_coupling_size_MHz": 3.54, "highest_NQR_line_MHz": 1.77}, "Si1": {"Vzz_1e21_V_per_m2": 2.12, "asymmetry": 0.56}, "Si2": {"Vzz_1e21_V_per_m2": 0.62, "asymmetry": 0.59}, "Si3": {"Vzz_1e21_V_per_m2": 3.0, "asymmetry": 0.16}}}, "structure": {"cell": {"a": 6.175, "b": 3.664, "c": 10.579, "beta": 90.65}, "sites": [["Ta", "2e", 0.014, 0.25, 0.2037], ["Ta", "2e", 0.5185, 0.25, 0.1171], ["Ta", "2e", 0.6469, 0.25, 0.4252], ["Ni", "2e", 0.0099, 0.25, 0.5891], ["Ni", "2e", 0.1607, 0.25, 0.9533], ["Ni", "2e", 0.643, 0.25, 0.7029], ["Si", "2e", 0.2252, 0.25, 0.4104], ["Si", "2e", 0.2794, 0.25, 0.7464], ["Si", "2e", 0.7804, 0.25, 0.922]], "relaxed_in": "r²SCAN", "starting_structure": "a calculated one from the Alexandria database"}, "ground_state": {"method": "r²SCAN", "program": "our DFT code", "energy_above_hull_meV_per_atom": 48, "magnetic_order": "none"}, "notes_on_the_results": {"notes": ["By Löwdin's projections, Ni1's d orbitals hold 8.84 electrons, and dxy + dx²−y² − (dxz + dyz)/2 − dz² is +0.05, with z along the axis of Vzz; Ni2's d orbitals hold 8.85 electrons, and dxy + dx²−y² − (dxz + dyz)/2 − dz² is +0.06, with z along the axis of Vzz; Ni3's d orbitals hold 8.83 electrons, and dxy + dx²−y² − (dxz + dyz)/2 − dz² is +0.03, with z along the axis of Vzz. These counts move charge from anions to cations, so they compare only between sites with like neighbours, and to about 0.03 electron. A positive imbalance makes Vzz more positive, but uneven p orbitals, which aren't counted, often outweigh it.", "The gradient at Ni1, Ni2 and Ni3 is less sure than the known error says. In our repeats of gradients over 0.3 × 10²¹ V/m² that passed our other checks, our DFT code's and VASP's sizes differed by over a quarter at 17 of 48 sites of Ni and 12 of 44 of Ir, against 4% of all others.", "At Ta1, Ta2, Ta3, Si1, Si2 and Si3, a coarser mesh of k-points may change the gradient by up to a quarter, or by 0.04 × 10²¹ V/m² where it is small.", "Where the asymmetry is near 1, Vzz's sign and axis say little.", "The remaining notes are on the crystal's structure and ground state.", "The crystal lies 48 meV per atom above another structure of this formula, one from the Materials Project in space group Pnma."]}, "run_times": {"this_property": ["Our DFT code, r²SCAN single point with electric field gradients, 2 runs (18 atoms): 19 s (360 k-points) and 67 s (756 k-points) on 16 vCPUs (Intel Xeon).", "Our DFT code, r²SCAN single point (18 atoms, 360 k-points): 30 s on 16 vCPUs (Intel Xeon).", "Together these used 31 vCPU-minutes."]}}